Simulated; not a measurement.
{"formula": "Mn3Sn2V(PO4)6", "space_group": "R3", "property": "refractive index and optical absorption", "method": {"name": "r²SCAN+U by independent particles, moved to HSE06's gap, without excitons, local fields, phonons or spin–orbit coupling", "program": "dft", "known_error": "We have no test on magnets, and in our tests on 54 other crystals with direct gaps over 1.2 eV, it missed the refractive index measured below the gap by 3% on average."}, "notes": ["HSE06 can hold up moments and open a false gap in a compound that is really a metal, as many with one d electron or a mixed valence are.", "The onsets share the error of HSE06's gap. In our tests on 44 magnetic insulators of 3d metals, HSE06 missed the measured gap, mostly an edge of absorption, by 0.7 eV on average, and was usually too wide.", "Coordinates of k are in the reciprocal axes of the conventional cell.", "The remaining notes are on the crystal's structure and ground state.", "In our tests on oxides, the gap in r²SCAN with a U missed measured ones by 0.5 eV on average, and was about as often too wide as too narrow.", "r²SCAN+U can choose the wrong magnetic order, or give one to a crystal that really has none."], "caution": "Some of these results are doubtful; see the notes after them.", "structure": {"cell": {"a": 8.516, "c": 21.74}, "sites": [["Mn", "3a", 0, 0, 0], ["Mn", "3a", 0, 0, 0.1999], ["Mn", "3a", 0, 0, 0.5042], ["Sn", "3a", 0, 0, 0.3509], ["Sn", "3a", 0, 0, 0.85], ["V", "3a", 0, 0, 0.7037], ["P", "9b", 0.0028, 0.7084, 0.0965], ["P", "9b", 0.0337, 0.3686, 0.274], ["O", "9b", 0.0177, 0.2306, 0.5455], ["O", "9b", 0.0254, 0.1877, 0.9445], ["O", "9b", 0.0239, 0.1957, 0.6607], ["O", "9b", 0.0509, 0.1962, 0.2844], ["O", "9b", 0.1131, 0.6665, 0.8258], ["O", "9b", 0.1734, 0.7043, 0.711], ["O", "9b", 0.1621, 0.6831, 0.4277], ["O", "9b", 0.1897, 0.7216, 0.0831]], "relaxed_in": "r²SCAN+U (U = 1.7 eV on Mn and 1 eV on V)", "starting_structure": "a calculated one from the Alexandria database"}, "values": {"refractive_index_at_long_wavelengths": 1.9, "electronic_permittivity": 3.63, "refractive_index_at_589_nm": 2.08, "refractive_index_at_589_nm_by_polarisation": {"across c": 2.08, "along c": 2.06}, "birefringence_at_long_wavelengths": 0.034, "birefringence_at_589_nm": 0.021, "abbe_number": null, "onset_of_direct_absorption_at_1_per_μm_eV": 2.29, "onset_above_band_gap_eV": 0.01, "onset_of_direct_absorption_at_10_per_μm_eV": 2.33, "direct_absorption_at_589_nm_per_μm": 0, "efficiency_of_an_ideal_solar_cell_0.5_μm_thick_by_direct_absorption_percent": 16.1}, "ground_state": {"method": "r²SCAN+U", "program": "dft", "energy_above_hull_meV_per_atom": 114, "magnetic_order": "ferromagnetic", "kind_of_order_is_decided_in_this_method": false}, "notes_on_the_results": {"notes": ["Every transition is moved up by 1.25 eV, which makes the least direct gap 2.29 eV, as in HSE06. That is also its band gap, to within 0.02 eV.", "The transition across r²SCAN+U's least direct gap, at the zone-boundary point k = (0, 0, 1.5), is weak: its Kane energy 2|p|²/m is 0.12 eV, as a mean over polarisations (0.18 across c and 0.00 along c). That is summed over the 2 transitions within about 0.03 eV of the lowest. The first transition at that point whose mean Kane energy is 1 eV or more lies 2.65 eV higher. But absorption is strong just above that gap, so the transition across the least direct gap doesn't describe the edge.", "The polarisations' onsets lie close together: their spread, from where one reaches 1 per μm to where all do, is 0.04 eV.", "Up to 9 eV, the mean ε₂, smoothed by 0.1 eV, has 6 peaks, of which the lowest in energy and the most prominent are 1.5 at 3.0 eV, 2.4 at 5.2 eV, 2.7 at 6.5 eV and 2.7 at 8.6 eV.", "The mean index rises by 0.2386 from 656 to 486 nm, for an Abbe number of 4.5, which doesn't count, since the crystal absorbs at or near those wavelengths.", "Sunlight (AM1.5G) offers 9.3 mA/cm² above the band gap of 2.28 eV, of which a film 500 nm thick on a mirror, with no reflection at its front, absorbs 8.9. With only the radiative loss of a perfect absorber with that gap, a film's efficiency would be 16.1%. That is as uncertain as the absorption near the edge.", "The shift exceeds the gap that it corrects, so the strength of the absorption near the edge is uncertain. Where that absorption is strong, the index is uncertain too, even at long wavelengths. In a magnet one shift for all transitions is crude, and those within an ion's own shell, which colour many such crystals, are missing.", "The remaining notes are on the crystal's structure and ground state.", "The magnetic order is undecided, since the lowest states are too close to rank with confidence.", "The gap depends on the order: in r²SCAN+U and on the same k-points, another state, with opposed spins and no net moment, has a gap that is 0.09 eV wider."]}, "run_times": {"this_property": ["HSE06 single point with band energies (36 atoms, 16 k-points, bands at 2 k-points, spin-polarised): 2.0 min on 16 vCPUs (AMD EPYC).", "r²SCAN+U single point with independent-particle optics (36 atoms, 98 k-points, 258 bands, k·p interpolation between the k-points, spin-polarised): 2.3 min on 16 vCPUs (AMD EPYC).", "r²SCAN+U single point with independent-particle optics (36 atoms, 98 k-points, 1 k-point for the optics, 66 empty bands, spin-polarised): 97 s on 16 vCPUs (AMD EPYC).", "Together these used 95 vCPU-minutes."]}}